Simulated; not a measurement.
{"formula": "La6Zn5Bi", "space_group": "Cmmm", "property": "relaxed structure and formation energy", "method": {"name": "r²SCAN", "program": "dft", "known_error": "On alloys and other crystals with few anions or none in our tests, it missed measured formation enthalpies by 0.05 eV per atom and volumes by 1.5% on average. Its competing phases and elements may have used any of our builds. Put on one zero, their energies agreed within 0.13 meV per atom in nine of ten, but about one magnetic run in fifty ended in another state."}, "notes": ["A learned potential took the relaxation's first steps, and DFT finished it. No distortion of lower symmetry was looked for, except any that an order of spins or orbitals brings, so the crystal may be unstable against one.", "The values with spin–orbit coupling rest on a further run, with no atom moved. All the others leave it out.", "The hull is built from a list of measured and predicted phases of these elements, in the same method. Most of those were relaxed by a learned potential and then loosely by DFT, which in a few left the potential's cell as it was.", "Without spin–orbit coupling, which lowers free atoms of Tl, Pb, Bi and Po, the cohesive energy is too high.", "The states at the Fermi level are averaged over about 0.1 eV.", "A label such as La1 counts that element's sites, in the structure's order.", "The formation energy is relative to double hcp La, hcp Zn and rhombohedral Bi.", "Our list of phases has no other structure of this formula, so none was compared."], "values": {"formation_energy_eV_per_atom": -0.439, "energy_above_hull_meV_per_atom": 54, "cohesive_energy_eV_per_atom": 3.21, "band_gap_eV": 0.0, "states_at_fermi_level_per_eV_per_atom": 0.7, "unenhanced_sommerfeld_coefficient_mJ_per_K2_per_mol_of_atoms": 1.64, "density_g_per_cm3": 6.83, "volume_Å3_per_atom": 27.76, "magnetic_order": "none", "formation_energy_with_spin_orbit_eV_per_atom": -0.437, "band_gap_with_spin_orbit_eV": 0.0, "states_at_fermi_level_with_spin_orbit_per_eV_per_atom": 0.7, "dimensions_of_bonding": 3, "is_polar": false, "nearest_neighbours_Å": {"La–Zn": 3.14, "La–Bi": 3.33}, "neighbours": {"La1": "6 Zn (2 at 3.22, 2 at 3.24 and 2 at 3.57 Å), 2 Bi at 3.33 Å and 6 La (1 at 3.64, 4 at 3.87 and 1 at 3.95 Å)", "La2": "7 Zn at 3.14 to 3.36 Å, 1 Bi at 3.44 Å and 6 La at 3.56 to 4.03 Å", "Zn1": "8 La (4 at 3.24 and 4 at 3.31 Å)", "Zn2": "8 La (2 at 3.22, 4 at 3.23 and 2 at 3.25 Å) [cube]", "Zn3": "8 La (2 at 3.14, 4 at 3.36 and 2 at 3.57 Å) and 2 Zn at 3.49 Å", "Bi": "8 La (4 at 3.33 and 4 at 3.44 Å)"}, "shortest_distances_of_other_pairs_Å": {"Zn–Bi": 3.8}, "lowest_mixture_of_other_formulas": [{"formula": "LaZn", "space_group": "Pm-3m", "share_of_atoms": 0.5, "formation_energy_eV_per_atom": -0.329, "structure_is_from": "the Materials Project"}, {"formula": "La2Bi", "space_group": "I4/mmm", "share_of_atoms": 0.25, "formation_energy_eV_per_atom": -0.917, "structure_is_from": "the Materials Project"}, {"formula": "LaZn2", "space_group": "Imma", "share_of_atoms": 0.25, "formation_energy_eV_per_atom": -0.4, "structure_is_from": "the Materials Project"}], "energy_above_that_mixture_meV_per_atom": 54}, "structure": {"cell": {"a": 5.371, "b": 16.333, "c": 7.594}, "sites": [["La", "4k", 0, 0, 0.2398], ["La", "8n", 0, 0.3291, 0.2346], ["Zn", "2b", 0.5, 0, 0], ["Zn", "4i", 0, 0.1627, 0], ["Zn", "4j", 0, 0.1817, 0.5], ["Bi", "2c", 0.5, 0, 0.5]], "relaxed_in": "r²SCAN", "before_relaxation": {"source": "a calculated one from the Alexandria database", "space_group": "Cmmm", "cell": {"a": 5.381, "b": 16.282, "c": 7.625}, "sites": [["La", "4k", 0, 0, 0.2415], ["La", "8n", 0, 0.3292, 0.2374], ["Zn", "2b", 0.5, 0, 0], ["Zn", "4i", 0, 0.1629, 0], ["Zn", "4j", 0, 0.1778, 0.5], ["Bi", "2c", 0.5, 0, 0.5]]}}, "notes_on_the_results": {"notes": ["No lower state came from starting with parallel or opposed spins."]}, "run_times": {"relaxation_and_ground_state": ["The learned potential PET-MAD, first guess at the structure, which DFT may not use (12 atoms): 11 s on 4 vCPUs (AMD EPYC).", "r²SCAN single point, 2 runs (12 atoms): 19 s (120 k-points, light settings) and 35 s (24 k-points, spin-polarised) on 4 vCPUs (AMD EPYC).", "r²SCAN single point, 10 runs: from 12 s to 52 s (both of those: 12 atoms, 120 k-points, spin-polarised, light settings) on 16 vCPUs (AMD EPYC), summing to 3.6 min.", "r²SCAN relaxation (12 atoms, 144 k-points, 5 steps): 20 s on 16 vCPUs (AMD EPYC).", "r²SCAN single point with band energies (12 atoms, 144 k-points, bands at 116 k-points): 20 s on 16 vCPUs (AMD EPYC).", "r²SCAN single point with density of states (12 atoms, 72 k-points, 576-point k-mesh for the density of states): 19 s on 16 vCPUs (AMD EPYC).", "r²SCAN+SOC single point with density of states (12 atoms, 72 k-points, 576-point k-mesh for the density of states): 72 s on 16 vCPUs (AMD EPYC).", "Together these used 97 vCPU-minutes."]}}